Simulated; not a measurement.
{"formula": "PbSnS3", "space_group": "Pnma", "property": "band gap", "method": {"name": "HSE06, without phonons or spin–orbit coupling, but for the values that name the coupling", "program": "dft", "known_error": "In our tests on 150 semiconductors to which it gave 1 to 4 eV, HSE06 missed the measured gap by 0.3 eV on average, and was up to about 1 eV too narrow in ionic ones."}, "notes": ["HSE06's band edges were sought on its k-mesh, at points where the ground state's bands lie at or near their edges, and where its own levels pointed to a narrower gap. So a place that symmetry doesn't fix is usually taken from those bands, and is only rough.", "The change that spin–orbit coupling makes to the gap is from HSE06 made self-consistent with it.", "Coordinates of k are in the reciprocal axes of the conventional cell."], "caution": "The crystal's structure or ground state is in some doubt; see the notes after the results.", "values": {"band_gap_eV": 1.6, "gap_type": "indirect", "valence_top_at": "near k = (0.13, 0, 0)", "conduction_bottom_at": "near k = (0, 0, 0.44)", "least_direct_gap_eV": 1.65, "least_direct_gap_at": "near k = (0.04, 0, 0.43)", "band_gap_with_spin_orbit_eV": 1.56, "least_direct_gap_with_spin_orbit_eV": 1.61}, "measured": ["Measured: band gap 1.05 eV (orthorhombic)."], "structure": {"cell": {"a": 8.783, "b": 3.811, "c": 14.06}, "sites": [["Pb", "4c", -0.0054, 0.25, 0.1729], ["Sn", "4c", 0.1683, 0.25, 0.552], ["S", "4c", 0.0181, 0.25, 0.3947], ["S", "4c", 0.1598, 0.25, 0.9928], ["S", "4c", 0.2852, 0.25, 0.7132]], "relaxed_in": "r²SCAN+rVV10", "starting_structure": "a calculated one from the Materials Project"}, "ground_state": {"method": "r²SCAN+rVV10", "program": "dft", "energy_above_hull_meV_per_atom": 0, "band_gap_eV": 1.2, "band_gap_with_spin_orbit_eV": 1.16, "magnetic_order": "none"}, "notes_on_the_results": {"notes": ["At their nearest, the two edges' k-points lie 0.22 Å⁻¹ apart.", "The remaining notes are on the crystal's structure and ground state.", "Learned potentials relaxed some other structures of this formula and put them higher, and DFT didn't calculate them, so one may still be lower."]}, "run_times": {"this_property": ["HSE06 single point with band energies (20 atoms, 32 k-points, bands at 7 k-points): 44 s on 32 vCPUs (AMD EPYC).", "HSE06 single point with band energies (20 atoms, 10 k-points, bands at 3 k-points): 22 s on 16 vCPUs (AMD EPYC).", "HSE06+SOC single point with band energies (20 atoms, 10 k-points, bands at 3 k-points): 1.8 min on 32 vCPUs (AMD EPYC).", "Together these used 86 vCPU-minutes."]}}